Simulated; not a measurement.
{"material": "Mo₃Os on Cd₂SeTe(110)", "family": "metallic compounds on III–V and II–VI semiconductors", "design": {"semiconductor": "Cd2SeTe", "face": "(110)", "contact": "Mo3Os"}, "name": "Mo₃Os on Cd₂SeTe(110)", "semiconductor": "Cd2SeTe", "semiconductor_face": "(110)", "contact": "Mo3Os", "contact_structure": "relaxed from COD 1538575", "contact_space_group": "Pm-3n", "spin": "none, so any magnetic order is left out", "terminating_element": null, "segregated_element": null, "method": "Periodic cells of alternating semiconductor and contact, each with two interfaces and its own orientation of the contact, which takes the strain. The learned potential PET-MAD chose each cell's endings and arrangement. Our DFT code then relaxed all but the semiconductor's middle in r²SCAN (PAW, 480 eV). A barrier joins r²SCAN's Fermi level to the bulk's HSE06 band edges through the electrostatic potential in that middle, with spin–orbit coupling in the valence edge. It and the interface energy are means of the cell's two interfaces. The interface energy is against the bulk semiconductor and the strained contact, whose strain energy is the learned potential's, at the chemical potentials given, which are in the middle of any range that is left free, and against the pure element for any added atoms. That with no reservoir has each cell at the potentials that favour it least, of those that the two crystals allow with the difference between the two mixed elements held as given. A relaxation has settled once its forces are under 0.12 eV/Å and the next step promises under 0.03 eV, or once they are under 0.35 eV/Å and two steps have gained under 0.03 eV.", "check_against_measurements": {"summary": "This method failed its comparison with measurements on such contacts. Against 47 published barriers of cleanly laid contacts on III–V crystals, nearly all pure metals and two on an antimony-covered face, it was 0.30 eV off (root mean square), and 0.19 eV too low on average. The difference between two contacts on one crystal was 0.22 eV off, which is worse than the 0.17 eV of predicting none, though the difference between two semiconductors under one metal did beat that. These compounds, the ordered alloys and interface energies are unchecked. So these values are this method's, and aren't known to be a real contact's.", "properties": {}}, "notes": ["with one cell, the barrier is that of the arrangement found, and another search could give a different one", "every interface is clean and at 0 K; the search lets the outer 3 to 4 Å of each crystal mix, which for a reactive metal can take up most or all of the contact, as that may be only 11 Å thick", "the search is short and can miss the lowest arrangement, and the barriers have no image lowering or band bending", "the k-mesh is shifted to leave out the zone's centre, so states at a band's very edge aren't sampled; a negative barrier means that the Fermi level lies in the band, and its size is rough", "VASP supplied the band edges' small steps from the k-mesh to the true extrema, and the spin–orbit shift", "the two mixed elements' chemical potentials differ as the energies of formation of CdSe and CdTe do, or as nearly as the contact allows", "Cd₂SeTe is an ordered crystal, which stands for the alloy with equal parts", "a parent compound's calculated gap is 0.2 to 0.4 eV too narrow, so this crystal's is probably narrower than the real alloy's", "the comparison with measurements above has no II–VI crystal; in a separate one, electron barriers on ZnS, ZnTe and CdTe were nearly 0.4 eV too low"], "caution": "Some of these results are doubtful; see the notes after them.", "electron_barrier_eV": -0.3, "hole_barrier_eV": 1.39, "hse06_band_gap_eV": 1.1, "interface_energy_J_per_m2": 1.49, "interface_energy_with_no_reservoir_J_per_m2": 1.81, "values_are": "means over the cells", "cells_without_a_result": 0, "barrier_standard_error_eV": 0.14, "barrier_standard_error_is": "from the 0.14 eV by which such a contact's cells usually scatter", "chemical_potentials_against_the_elements_eV": {"Cd": -0.55, "Se": -0.95, "Te": -0.55, "Mo": 0.01, "Os": 0.01}, "cells": [{"contact_face": "(110)", "contact_strains_percent": [4.6, 3.9], "area_angstrom2": 113.9, "formula": "Cd40Mo69Os18Se27Te21", "electron_barrier_eV": -0.3, "hole_barrier_eV": 1.39, "interface_energy_J_per_m2": 1.49, "k_mesh": [4, 2, 1], "largest_force_eV_per_angstrom": 0.064, "relaxation_settled": true, "thickest_mixed_layer_angstrom": 0.1, "contact_atoms": 87, "contact_atoms_over_3.6_angstrom_from_the_semiconductors": 52, "structure_from_the_learned_potential": {"lattice_angstrom": [[9.002, 0.0, 0.0], [0.0, 12.648, 0.0], [4.22, 1.577, 36.33]], "species": ["Os", "Os", "Os", "Os", "Os", "Os", "Mo", "Mo", "Mo", "Mo", "Mo", "Mo", "Mo", "Mo", "Mo", "Mo", "Mo", "Mo", "Mo", "Mo", "Mo", "Mo", "Se", "Mo", "Se", "Se", "Se", "Se", "Se", "Te", "Cd", "Te", "Cd", "Te", "Te", "Cd", "Cd", "Se", "Cd", "Se", "Cd", "Se", "Cd", "Se", "Cd", "Cd", "Te", "Cd", "Te", "Cd", "Te", "Cd", "Te", "Se", "Cd", "Se", "Cd", "Se", "Cd", "Se", "Cd", "Cd", "Te", "Cd", "Te", "Cd", "Te", "Cd", "Te", "Se", "Cd", "Se", "Cd", "Se", "Cd", "Se", "Cd", "Cd", "Te", "Cd", "Te", "Cd", "Te", "Cd", "Te", "Se", "Cd", "Se", "Cd", "Se", "Cd", "Se", "Cd", "Cd", "Cd", "Cd", "Cd", "Te", "Te", "Te", "Te", "Se", "Se", "Cd", "Se", "Cd", "Te", "Se", "Se", "Cd", "Cd", "Mo", "Mo", "Mo", "Mo", "Mo", "Mo", "Mo", "Mo", "Mo", "Mo", "Mo", "Mo", "Mo", "Mo", "Mo", "Mo", "Os", "Os", "Os", "Os", "Os", "Os", "Mo", "Mo", "Mo", "Mo", "Mo", "Mo", "Mo", "Mo", "Mo", "Mo", "Mo", "Mo", "Mo", "Mo", "Mo", "Mo", "Mo", "Mo", "Os", "Os", "Os", "Os", "Os", "Os", "Mo", "Mo", "Mo", "Mo", "Mo", "Mo", "Mo", "Mo", "Mo", "Mo", "Mo", "Mo", "Mo", "Mo", "Mo", "Mo", "Mo", "Mo"], "cartesian_positions_angstrom": [[1.103, 1.852, -14.108], [7.121, 6.086, -14.215], [4.076, 10.257, -14.132], [5.532, 1.862, -14.142], [2.526, 6.094, -14.126], [8.556, 10.305, -14.091], [6.476, 8.736, -13.427], [6.119, 11.74, -13.212], [0.375, 4.55, -13.189], [3.38, 0.479, -13.13], [3.253, 3.451, -13.15], [0.261, 7.596, -13.139], [7.845, 1.904, -12.644], [1.837, 10.28, -12.681], [4.883, 6.088, -12.64], [6.318, 4.0, -12.588], [0.298, 12.405, -12.539], [3.273, 8.108, -12.533], [1.358, 2.421, -11.728], [2.21, 5.736, -11.714], [5.204, 1.782, -11.547], [7.654, 6.488, -11.559], [4.058, 11.283, -11.537], [8.12, 9.172, -11.496], [7.118, 12.627, -11.08], [5.586, 8.163, -11.153], [8.302, 3.954, -10.833], [4.279, 4.178, -10.817], [0.787, 10.831, -10.443], [2.774, 7.726, -9.447], [0.707, 5.759, -9.049], [1.814, 1.55, -9.04], [3.987, 12.418, -8.901], [7.851, 7.938, -8.846], [6.027, 1.76, -8.663], [8.395, 0.265, -8.414], [5.259, 6.728, -8.472], [8.925, 11.0, -6.681], [6.643, 9.631, -6.705], [9.158, 4.687, -6.706], [6.812, 3.473, -6.57], [4.313, 10.901, -6.772], [2.088, 9.323, -6.968], [4.554, 4.856, -6.736], [2.405, 3.181, -6.811], [9.002, 12.537, -4.5], [6.751, 7.905, -4.5], [9.002, 6.213, -4.5], [6.751, 1.58, -4.5], [4.501, 12.537, -4.5], [2.25, 7.905, -4.5], [4.501, 6.213, -4.5], [2.25, 1.58, -4.5], [9.002, 11.068, -2.25], [6.751, 9.598, -2.25], [9.002, 4.744, -2.25], [6.751, 3.273, -2.25], [4.501, 11.068, -2.25], [2.25, 9.598, -2.25], [4.501, 4.744, -2.25], [2.25, 3.273, -2.25], [9.002, 12.537, 0.0], [6.751, 7.905, 0.0], [9.002, 6.213, 0.0], [6.751, 1.58, 0.0], [4.501, 12.537, 0.0], [2.25, 7.905, 0.0], [4.501, 6.213, 0.0], [2.25, 1.58, 0.0], [9.002, 11.068, 2.25], [6.751, 9.598, 2.25], [9.002, 4.744, 2.25], [6.751, 3.273, 2.25], [4.501, 11.068, 2.25], [2.25, 9.598, 2.25], [4.501, 4.744, 2.25], [2.25, 3.273, 2.25], [9.002, 12.537, 4.5], [6.751, 7.905, 4.5], [9.002, 6.213, 4.5], [6.751, 1.58, 4.5], [4.501, 12.537, 4.5], [2.25, 7.905, 4.5], [4.501, 6.213, 4.5], [2.25, 1.58, 4.5], [8.96, 10.968, 6.706], [6.769, 9.416, 6.896], [9.093, 4.699, 6.696], [6.693, 3.56, 6.471], [4.509, 10.843, 6.627], [2.193, 9.45, 6.887], [4.421, 4.874, 6.806], [2.345, 3.178, 6.826], [8.992, 6.498, 8.554], [-0.144, 0.296, 8.416], [4.463, 6.516, 8.898], [4.779, 12.608, 8.482], [6.679, 1.971, 8.74], [2.377, 1.334, 9.022], [2.158, 8.009, 9.392], [6.808, 7.97, 9.395], [6.388, 11.679, 10.798], [-0.086, 2.097, 11.643], [6.198, 1.626, 11.547], [4.612, 9.459, 12.14], [2.666, 1.312, 11.847], [4.103, 5.546, 11.836], [0.823, 10.345, 12.085], [8.235, 5.337, 12.148], [7.222, 8.107, 12.514], [1.697, 7.468, 12.563], [7.787, 11.596, 12.944], [4.698, 11.991, 12.854], [1.178, 3.809, 13.063], [4.606, 3.181, 13.141], [7.514, 3.344, 13.784], [6.054, 5.486, 13.864], [4.535, 7.584, 13.91], [1.609, 11.904, 13.947], [0.057, 1.241, 13.997], [3.026, 9.799, 14.015], [-0.038, 9.339, 14.449], [5.97, 0.767, 14.511], [3.028, 4.998, 14.539], [3.081, 1.835, 14.594], [0.1, 6.052, 14.509], [6.081, 10.376, 14.456], [6.806, 7.688, 15.345], [2.24, 7.628, 15.378], [0.844, 3.466, 15.47], [5.297, 3.415, 15.434], [3.797, 11.893, 15.467], [8.232, 11.844, 15.517], [1.57, 0.837, 16.381], [4.554, 9.281, 16.26], [7.574, 5.0, 16.238], [1.42, 10.317, 16.285], [4.517, 6.03, 16.294], [7.506, 1.894, 16.301], [7.512, 9.735, 17.098], [1.516, 5.528, 17.086], [4.581, 1.369, 17.114], [0.026, 7.653, 17.055], [3.071, 3.463, 17.075], [6.044, 11.872, 17.095], [3.053, 11.333, 17.976], [6.055, 7.122, 17.902], [-0.008, 2.903, 18.029], [0.026, -0.236, 18.016], [3.026, 8.175, 17.898], [6.023, 3.987, 18.008], [5.281, 9.765, 18.782], [8.283, 5.553, 18.783], [2.284, 1.345, 18.854], [0.774, 9.763, 18.808], [3.793, 5.591, 18.817], [6.781, 1.307, 18.84], [7.527, 11.352, 19.722], [1.511, 7.129, 19.618], [4.526, 2.928, 19.688], [7.518, 8.159, 19.65], [1.564, 3.978, 19.65], [4.525, -0.256, 19.697], [4.592, 7.656, 20.535], [7.532, 3.454, 20.573], [1.563, 11.886, 20.483], [6.041, 5.541, 20.59], [0.029, 1.347, 20.594], [3.047, 9.741, 20.506], [0.004, 9.224, 21.317], [3.064, 5.058, 21.325], [6.044, 0.909, 21.399], [5.976, 10.225, 21.336], [0.009, 6.062, 21.331], [2.978, 1.84, 21.417]]}, "structure_relaxed_in_r2scan": {"lattice_angstrom": [[9.002, 0.0, 0.0], [0.0, 12.648, 0.0], [4.179, 1.743, 36.283]], "species": ["Os", "Os", "Os", "Os", "Os", "Os", "Mo", "Mo", "Mo", "Mo", "Mo", "Mo", "Mo", "Mo", "Mo", "Mo", "Mo", "Mo", "Mo", "Mo", "Mo", "Mo", "Se", "Mo", "Se", "Se", "Se", "Se", "Se", "Te", "Cd", "Te", "Cd", "Te", "Te", "Cd", "Cd", "Se", "Cd", "Se", "Cd", "Se", "Cd", "Se", "Cd", "Cd", "Te", "Cd", "Te", "Cd", "Te", "Cd", "Te", "Se", "Cd", "Se", "Cd", "Se", "Cd", "Se", "Cd", "Cd", "Te", "Cd", "Te", "Cd", "Te", "Cd", "Te", "Se", "Cd", "Se", "Cd", "Se", "Cd", "Se", "Cd", "Cd", "Te", "Cd", "Te", "Cd", "Te", "Cd", "Te", "Se", "Cd", "Se", "Cd", "Se", "Cd", "Se", "Cd", "Cd", "Cd", "Cd", "Cd", "Te", "Te", "Te", "Te", "Se", "Se", "Cd", "Se", "Cd", "Te", "Se", "Se", "Cd", "Cd", "Mo", "Mo", "Mo", "Mo", "Mo", "Mo", "Mo", "Mo", "Mo", "Mo", "Mo", "Mo", "Mo", "Mo", "Mo", "Mo", "Os", "Os", "Os", "Os", "Os", "Os", "Mo", "Mo", "Mo", "Mo", "Mo", "Mo", "Mo", "Mo", "Mo", "Mo", "Mo", "Mo", "Mo", "Mo", "Mo", "Mo", "Mo", "Mo", "Os", "Os", "Os", "Os", "Os", "Os", "Mo", "Mo", "Mo", "Mo", "Mo", "Mo", "Mo", "Mo", "Mo", "Mo", "Mo", "Mo", "Mo", "Mo", "Mo", "Mo", "Mo", "Mo"], "cartesian_positions_angstrom": [[1.196, 1.723, -14.11], [7.209, 6.006, -14.176], [4.128, 10.106, -14.102], [5.616, 1.793, -14.125], [2.574, 5.986, -14.093], [8.634, 10.265, -14.098], [6.591, 8.671, -13.423], [6.154, 11.567, -13.256], [0.442, 4.537, -13.119], [3.42, 0.432, -13.127], [3.268, 3.327, -13.107], [0.304, 7.567, -13.06], [7.991, 1.912, -12.578], [1.909, 10.242, -12.627], [4.94, 6.112, -12.609], [6.343, 3.956, -12.574], [0.303, 12.313, -12.534], [3.275, 8.051, -12.394], [1.384, 2.519, -11.633], [2.242, 5.661, -11.577], [5.245, 1.791, -11.565], [7.788, 6.448, -11.499], [4.097, 11.228, -11.51], [8.184, 9.139, -11.432], [7.116, 12.579, -11.142], [5.673, 8.172, -11.144], [8.282, 3.896, -10.803], [4.298, 4.163, -10.822], [0.82, 10.833, -10.411], [2.826, 7.684, -9.514], [0.743, 5.662, -9.058], [1.888, 1.582, -9.005], [3.998, 12.342, -8.936], [7.917, 7.926, -8.773], [6.051, 1.712, -8.686], [8.456, 0.233, -8.522], [5.319, 6.688, -8.563], [8.936, 11.028, -6.67], [6.656, 9.639, -6.738], [9.124, 4.664, -6.658], [6.773, 3.449, -6.616], [4.312, 10.88, -6.735], [2.06, 9.325, -7.011], [4.541, 4.876, -6.737], [2.395, 3.224, -6.789], [9.002, 12.537, -4.5], [6.751, 7.905, -4.5], [9.002, 6.213, -4.5], [6.751, 1.58, -4.5], [4.501, 12.537, -4.5], [2.25, 7.905, -4.5], [4.501, 6.213, -4.5], [2.25, 1.58, -4.5], [9.002, 11.068, -2.25], [6.751, 9.598, -2.25], [9.002, 4.744, -2.25], [6.751, 3.273, -2.25], [4.501, 11.068, -2.25], [2.25, 9.598, -2.25], [4.501, 4.744, -2.25], [2.25, 3.273, -2.25], [9.002, 12.537, 0.0], [6.751, 7.905, 0.0], [9.002, 6.213, 0.0], [6.751, 1.58, 0.0], [4.501, 12.537, 0.0], [2.25, 7.905, 0.0], [4.501, 6.213, 0.0], [2.25, 1.58, 0.0], [9.002, 11.068, 2.25], [6.751, 9.598, 2.25], [9.002, 4.744, 2.25], [6.751, 3.273, 2.25], [4.501, 11.068, 2.25], [2.25, 9.598, 2.25], [4.501, 4.744, 2.25], [2.25, 3.273, 2.25], [9.002, 12.537, 4.5], [6.751, 7.905, 4.5], [9.002, 6.213, 4.5], [6.751, 1.58, 4.5], [4.501, 12.537, 4.5], [2.25, 7.905, 4.5], [4.501, 6.213, 4.5], [2.25, 1.58, 4.5], [8.965, 10.999, 6.681], [6.797, 9.45, 6.899], [9.07, 4.647, 6.647], [6.643, 3.523, 6.528], [4.528, 10.866, 6.638], [2.19, 9.512, 6.886], [4.344, 4.818, 6.753], [2.291, 3.07, 6.921], [8.987, 6.484, 8.46], [-0.267, 0.048, 8.764], [4.449, 6.506, 8.793], [4.873, 12.553, 8.61], [6.65, 2.008, 8.813], [2.325, 1.145, 9.004], [2.145, 7.974, 9.331], [6.791, 7.914, 9.318], [7.077, 11.486, 10.517], [-0.116, 2.374, 11.603], [6.27, 1.32, 11.653], [4.717, 9.745, 12.16], [2.593, 1.424, 11.829], [4.192, 5.609, 11.884], [1.033, 10.313, 12.123], [8.172, 5.489, 12.16], [7.25, 8.218, 12.506], [1.78, 7.423, 12.584], [7.887, 11.56, 12.94], [4.465, 12.186, 13.105], [1.168, 4.024, 13.081], [4.625, 3.172, 13.102], [7.557, 3.396, 13.743], [6.154, 5.578, 13.891], [4.557, 7.755, 13.882], [1.549, 12.057, 13.915], [0.101, 1.34, 13.921], [2.916, 9.867, 13.957], [-0.031, 9.432, 14.454], [6.042, 0.848, 14.542], [3.046, 5.1, 14.5], [3.116, 1.992, 14.58], [0.128, 6.14, 14.537], [6.106, 10.471, 14.378], [6.791, 7.767, 15.329], [2.324, 7.75, 15.378], [0.867, 3.583, 15.508], [5.355, 3.501, 15.475], [3.781, 11.985, 15.5], [8.283, 11.959, 15.55], [1.566, 0.961, 16.368], [4.641, 9.356, 16.26], [7.606, 5.152, 16.272], [1.468, 10.354, 16.29], [4.528, 6.119, 16.277], [7.542, 2.002, 16.28], [7.515, 9.833, 17.092], [1.55, 5.625, 17.1], [4.567, 1.422, 17.131], [0.065, 7.755, 17.02], [3.104, 3.567, 17.105], [6.048, 11.956, 17.073], [3.049, 11.411, 17.992], [6.083, 7.2, 17.918], [0.024, 2.985, 18.03], [0.032, -0.13, 17.991], [3.059, 8.268, 17.876], [6.071, 4.05, 18.026], [5.304, 9.86, 18.798], [8.331, 5.675, 18.793], [2.288, 1.434, 18.871], [0.771, 9.87, 18.817], [3.827, 5.676, 18.815], [6.787, 1.403, 18.825], [7.519, 11.423, 19.714], [1.534, 7.249, 19.633], [4.54, 2.967, 19.652], [7.578, 8.283, 19.601], [1.606, 4.102, 19.629], [4.565, -0.166, 19.679], [4.563, 7.74, 20.491], [7.645, 3.577, 20.514], [1.608, 11.985, 20.445], [6.058, 5.627, 20.523], [0.006, 1.376, 20.573], [3.098, 9.852, 20.467], [0.06, 9.313, 21.334], [3.123, 5.144, 21.32], [6.086, 0.985, 21.408], [6.03, 10.261, 21.359], [-0.001, 6.164, 21.341], [2.906, 1.992, 21.413]]}}], "notes_on_the_results": {"notes": ["in cell 1 the two interfaces together are rich in the semiconductor's anions, as the search could choose among a face's endings and add atoms; a real contact with fewer to draw on could have another barrier", "at electron barriers under 0.14 eV the Fermi level is inside r²SCAN's own conduction band, whose electrons may hold the barrier up", "the search could add or remove atoms at the chemical potentials given, as if from a reservoir, and the interface energy includes what that gained; had the two crystals been their only source, with pure elements left over or the alloy's proportions shifted, the same cells would give 1.81 J/m², or less if those elements reacted in turn"]}, "run_times": ["structure search with the learned potential PET-MAD (175 atoms): 1,165 s on 16 vCPUs (AMD EPYC).", "r²SCAN relaxation in our DFT code (175 atoms): 788 s on 60 vCPUs (Intel Xeon).", "r²SCAN single point in our DFT code (175 atoms): 402 s on 60 vCPUs (AMD EPYC)."]}